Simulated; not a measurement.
{"formula": "NaInCr2O8·2H2O", "space_group": "C2/m", "property": "spin–orbit splittings at the band edges", "method": {"name": "r²SCAN with spin–orbit coupling", "program": "dft", "known_error": "In our tests on 11 semiconductors with no atom heavier than tellurium, r²SCAN's split-off energies were typically 5% under the measured ones (in Carrier and Wei, arXiv:cond-mat/0403409), while its gaps are usually too narrow, and its spin splittings have had only one test against measurement (Sakano et al., arXiv:1205.3005)."}, "notes": ["The bands, and so the gap, were made self-consistent with spin–orbit coupling, with no atom moved.", "The crystal has an inversion, which with time reversal keeps every level twofold, so no band's spins are split.", "Coordinates of k are in the reciprocal axes of the conventional cell.", "The remaining notes are on the crystal's structure and ground state.", "In a chromate or an alkali metal's vanadate, the gap in r²SCAN can be too wide, as four were by 15 to 23% in our tests."], "values": {"r²SCAN_gap_without_the_coupling_eV": 2.95, "r²SCAN_gap_with_the_coupling_eV": 2.95, "valence_top_at": "zone-boundary point k = (1, 0, −0.5)", "conduction_bottom_at": "zone-boundary point k = (1, 0, −0.5)", "valence_spin_splitting_meV": 0, "valence_spin_splitting_coefficient_α_eV_Å": 0, "conduction_spin_splitting_meV": 0, "conduction_spin_splitting_coefficient_α_eV_Å": 0}, "structure": {"cell": {"a": 10.773, "b": 5.608, "c": 7.323, "beta": 112.5}, "sites": [["Na", "2a", 0, 0, 0], ["In", "2c", 0, 0, 0.5], ["Cr", "4i", 0.386, 0, 0.1765], ["O", "4i", 0.2104, 0, 0.5601], ["O", "4i", 0.251, 0, 0.2222], ["O", "4i", 0.3483, 0, 0.943], ["O", "8j", 0.0232, 0.2547, 0.7278], ["H", "4i", 0.2456, 0, 0.4548], ["H", "4i", 0.2796, 0, 0.6944]], "relaxed_in": "r²SCAN", "starting_structure": "a measured one from the Crystallography Open Database"}, "ground_state": {"method": "r²SCAN", "program": "dft", "energy_above_hull_meV_per_atom": 0, "magnetic_order": "none"}, "notes_on_the_results": {"notes": ["Without the coupling, neither edge is a threefold level that lies clear of the other bands, so no split-off energy is given."]}, "run_times": {"this_property": ["r²SCAN+SOC single point with band energies (18 atoms, 48 k-points, with a search for the band edges over many further k-points): 13 s on 16 vCPUs (AMD EPYC)."]}}